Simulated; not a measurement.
{"formula": "SrNb2O4", "space_group": "Pbcm", "property": "relaxed structure and formation energy", "method": {"name": "r²SCAN", "program": "dft", "known_error": "On oxides and halides in our tests, it missed measured formation enthalpies by 0.07 eV per atom and volumes by 1% on average. Its competing phases and elements may have used one too. Put on one zero, their energies agreed within 0.13 meV per atom in nine of ten, but about one magnetic run in fifty ended in another state."}, "notes": ["A learned potential took the relaxation's first steps, and DFT finished it. No distortion of lower symmetry was looked for, except any that an order of spins or orbitals brings, so the crystal may be unstable against one.", "The hull is built from a list of measured and predicted phases of these elements, in the same method. Most of those were relaxed by a learned potential and then loosely by DFT, which in a few left the potential's cell as it was.", "In our tests the cohesive energies of 22 transition metals missed by 0.4 eV per atom on average, and a compound carries its elements' errors in proportion.", "A label such as Nb1 counts that element's sites, in the structure's order.", "The formation energy is relative to fcc Sr (ferromagnetic in r²SCAN, unlike the real metal; the moments lower that metal by about 8 meV per Sr atom), bcc Nb and O₂ molecules.", "Our list of phases has no other structure of this formula, so none was compared.", "The relaxed crystal is itself among the listed phases, one from the Materials Project.", "The gap in r²SCAN is typically 20 to 30% too narrow, by our tests."], "structure": {"cell": {"a": 5.092, "b": 12.537, "c": 5.879}, "sites": [["Sr", "4d", 0.1987, 0.0036, 0.25], ["Nb", "4c", 0.3454, 0.25, 0], ["Nb", "4d", 0.1572, 0.7472, 0.25], ["O", "4d", 0.4876, 0.6461, 0.25], ["O", "4d", 0.4886, 0.8507, 0.25], ["O", "8e", 0.0093, 0.1445, 0.5044]], "relaxed_in": "r²SCAN", "before_relaxation": {"source": "a calculated one from the Materials Project", "space_group": "Pbcm", "cell": {"a": 5.126, "b": 12.582, "c": 5.92}, "sites": [["Sr", "4d", 0.1973, 0.0035, 0.25], ["Nb", "4c", 0.3442, 0.25, 0], ["Nb", "4d", 0.1584, 0.7472, 0.25], ["O", "4d", 0.4888, 0.6453, 0.25], ["O", "4d", 0.4897, 0.8517, 0.25], ["O", "8e", 0.0081, 0.1436, 0.5044]]}}, "values": {"formation_energy_eV_per_atom": -2.891, "energy_above_hull_meV_per_atom": 0, "cohesive_energy_eV_per_atom": 6.61, "band_gap_eV": 1.34, "gap_is_direct": false, "least_direct_gap_eV": 1.66, "density_g_per_cm3": 5.97, "volume_Å3_per_atom": 13.4, "magnetic_order": "none", "dimensions_of_bonding": 3, "is_polar": false, "nearest_neighbours_Å": {"Nb–O": 2.11, "Sr–O": 2.4}, "neighbours": {"Sr": "6 O at 2.40 to 2.58 Å [distorted SrO₆ trigonal prism]", "Nb1": "6 O (2 at 2.11, 2 at 2.14 and 2 at 2.16 Å) and 6 Nb (2 at 2.93, 2 at 2.94 and 2 at 2.95 Å) [NbO₆ trigonal prism]", "Nb2": "6 O at 2.11 to 2.16 Å and 6 Nb (2 at 2.93, 2 at 2.94 and 2 at 2.95 Å) [NbO₆ trigonal prism]", "O1": "3 Nb (1 at 2.11 and 2 at 2.14 Å) and 1 Sr at 2.40 Å", "O2": "3 Nb (2 at 2.11 and 1 at 2.13 Å) and 1 Sr at 2.42 Å", "O3": "3 Nb (1 at 2.15 and 2 at 2.16 Å) and 2 Sr at 2.51 and 2.58 Å"}, "shortest_distances_of_other_pairs_Å": {"Sr–Nb": 3.22, "Sr–Sr": 3.57}, "lowest_mixture_of_other_formulas": [{"formula": "Sr2Nb5O9", "space_group": "P4/mmm", "share_of_atoms": 0.762, "formation_energy_eV_per_atom": -2.79, "structure_is_from": "the Materials Project"}, {"formula": "SrNbO3", "space_group": "Pnma", "share_of_atoms": 0.238, "formation_energy_eV_per_atom": -3.095, "structure_is_from": "the Materials Project"}], "energy_above_that_mixture_meV_per_atom": -28}, "notes_on_the_results": {"notes": ["Through its 6 O, Sr shares a face with 1 Nb, edges with 2 Sr and 3 Nb, and corners with 9 Nb. Through its 6 O, Nb1 shares edges with 2 Sr and 6 Nb, and corners with 4 Sr. Through its 6 O, Nb2 shares a face with 1 Sr, edges with 1 Sr and 6 Nb, and corners with 5 Sr.", "No moments survive from a start with parallel spins.", "The band gap is indirect, from Γ to a point near k = (0, 0, 0.29). The least direct gap lies at a point near k = (0, 0, 0.17). Here k is in the reciprocal axes of the conventional cell."]}, "run_times": {"relaxation_and_ground_state": ["The learned potential PET-MAD, first guess at the structure, which DFT may not use (28 atoms): 18 s on 4 vCPUs (AMD EPYC).", "r²SCAN single point, 2 runs (28 atoms): 25 s (120 k-points) and 29 s (24 k-points, spin-polarised) on 4 vCPUs.", "r²SCAN relaxation (28 atoms, 24 k-points, 5 steps): 19 s on 4 vCPUs (AMD EPYC 9R45).", "r²SCAN single point with band energies, 2 runs (28 atoms, 24 k-points): 51 s (bands at 57 k-points) and 54 s (bands at 30 k-points) on 4 vCPUs (Intel Xeon).", "Together these used 13 vCPU-minutes."]}}